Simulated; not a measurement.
{"formula": "Na2Sm2Ti3O10", "space_group": "I4/mmm", "property": "point defect", "of": {"defect": "Ti vacancy", "site_is_one_of": [["Ti", "2a", 0, 0, 0], ["Ti", "4e", 0, 0, 0.1464]]}, "method": {"name": "r²SCAN supercell at one k-point, searched from several starting structures in PBEsol, corrected for its size, and set against HSE06's band edges", "program": "VASP 6.6.1, with our DFT code for the band edges and the permittivity, and pydefect 0.10.1 for the correction"}, "notes": ["Charges from +2 to −4 were calculated, in a supercell of 85 atoms whose images lie 8.5 Å apart. There, at one mean-value k-point, away from Γ, VASP relaxed 31 defect structures with PBEsol, and then, with r²SCAN, the best at each charge that the defect held. A relaxation stops, often at its first step in the second functional, once it is predicted to gain under 4 meV more in the first or 8 meV in the second, and that gain is counted. One that runs out of steps may have up to 50 meV left. The size correction (after Kumagai and Oba) uses a static permittivity taken as 15 to over 200 by axis. In our DFT code's perturbation theory with r²SCAN a polar vibration is imaginary, at 96i cm⁻¹, so the crystal has no static permittivity of its own, and that vibration is taken as real and very soft.", "Only the nearest neighbours are listed, so longer bonds may be left out.", "The remaining notes are on the crystal's structure and ground state.", "Sm is calculated as trivalent, with its 4f electrons held in the core, so their moment and levels are left out. Its PAW file is pslibrary's, regenerated with an added f projector that was set by agreement with VASP.", "Sm's empty 4f level may really lie below the conduction band, and narrow the gap.", "The gap in r²SCAN is usually too narrow, unless a real 4f level lies inside it."], "caution": "Some of these results are doubtful; see the notes after them.", "structure": {"cell": {"a": 3.802, "c": 28.394}, "sites": [["Na", "4e", 0, 0, 0.288], ["Sm", "4e", 0, 0, 0.4247], ["Ti", "2a", 0, 0, 0], ["Ti", "4e", 0, 0, 0.1464], ["O", "4c", 0, 0.5, 0], ["O", "4e", 0, 0, 0.0674], ["O", "4e", 0, 0, 0.2079], ["O", "8g", 0, 0.5, 0.131]], "relaxed_in": "r²SCAN", "starting_structure": "a calculated one from the Materials Project"}, "values": {"stable_charges": null, "transition_levels": null, "formation_energy_with_fermi_level_at_valence_band_top_eV": null, "formation_energy_with_fermi_level_in_mid_gap_eV": null}, "ground_state": {"method": "r²SCAN", "program": "our DFT code", "energy_above_hull_meV_per_atom": 46, "magnetic_order_without_4f_moments": "none"}, "notes_on_the_results": {"notes": ["By its imaginary polar vibration the perfect crystal would distort at 0 K, and these numbers are for the undistorted form.", "The band edges are HSE06's, by our DFT code, 3.6 eV apart. Aligned by the mean electrostatic potential, HSE06's valence-band top lies 0.69 eV below r²SCAN's, and its conduction-band bottom 0.40 eV above r²SCAN's, whose gap is 2.55 eV with the supercell's settings. The 4f electrons of Sm are held in the core, so any band edge, level or trapping that they would bring is left out. Unless it is said below, a deep level stays put while those edges move, so its depth changes by that edge's shift.", "The defect's levels aren't settled, since at a charge of −2, −3 and −4 the whole cell rearranged. Started from the same rearrangement, the perfect supercell falls by 3.22 eV in PBEsol, so at the search's rough settings the crystal itself isn't stable.", "The study goes on without counting those runs of the defect, so none of the numbers below is settled. That leaves no calculated state at a charge of −3 and −4, though one there may be stable. It may lie far lower, so any formation energy below may be far too high, and any charge beyond those that were calculated is a guess. Started from the distortion around one of the defect's states, the perfect supercell falls by 3.23 eV in PBEsol, and each state's energy may hold a gain of that kind. As the Fermi level rises through the gap, the defect's charge goes from +2 to +1, then 0, then −2. (+2/+1) lies 0.93 eV above the valence-band top and 2.72 eV below the conduction-band bottom. (+1/0) lies 1.21 eV above the valence-band top and 2.43 eV below the conduction-band bottom. (0/−2) lies 1.36 eV above the valence-band top and 2.28 eV below the conduction-band bottom. It takes more than one electron at once (negative U), and there the charge −1 lies 0.13 eV higher.", "At a charge of −2, one O atom nearby moves 1.7 Å away from the site, and then has 1 O at 1.49 Å, while one other O atom moves 0.9 Å towards the site. At a charge of 0, one O atom nearby moves 2.0 Å, and then has 1 O at 1.50 Å, while one other O atom moves 1.4 Å, and 4 atoms have between them formed 2 O–O bonds of 1.50 Å. At a charge of +1, with one unpaired electron and 88% of the atoms' spin on two O, one O atom nearby moves 2.0 Å, and then has 1 O at 1.49 Å, while one other O atom moves 1.5 Å, and 4 atoms have between them formed 2 O–O bonds of 1.34 to 1.49 Å. At a charge of +2, one O atom nearby moves 1.5 Å, and then has 1 O at 1.37 Å, while 6 other O atoms move 0.8 to 1.4 Å, and 4 atoms have between them formed 2 O–O bonds of 1.38 Å.", "Formation energy, not settled: 0.68 eV with the Fermi level in mid-gap (−0.54 eV at the valence-band top and −2.96 eV at the conduction-band bottom), under the conditions of growth that favour the defect most, with a chemical potential, counted from the element at 0 K, of −8.25 eV for Ti, in equilibrium with O₂ gas at 1000 K and 1 bar, solid Sm₂Ti₂O₇ (structure by analogy) and solid Sm₂TiO₅ from the Materials Project. Under the conditions that favour it least, it costs 7.25 eV more. Where the energy is below zero, the defect would form until it had moved the Fermi level. These energies put the crystal 46 meV per atom above its competing phases of other formulas, so it is taken as level with them, which narrows the chemical potentials' range or fixes them.", "At a charge of 0 the defect can capture an electron from the conduction-band bottom, which frees 2.15 eV. Its luminescence isn't settled, since with the atoms held the charge of −1 didn't stay on the defect, so these numbers are only for information. The atoms then move, by 17.1 amu^½ Å in mass-weighted distance, and give 2.38 eV to phonons, which is more than that, so it gives off no light. Of that relaxation, 0.23 eV is the correction for the cell's size, mostly for the ions' polarisation beyond it. The motion and its forces are only those within the cell. By the forces that set off that motion, the phonons' mean energy is 12 meV, and so the Huang–Rhys factor is 206. The two states' parabolas cross 0.01 eV up, which is the classical barrier to capture without light. Any error in HSE06's gap passes into these energies. This capture is at the level (0/−1), 1.49 eV above the valence-band top and 2.15 eV below the conduction-band bottom. That isn't among the levels above, since the state at a charge of −1 misses being stable by 0.13 eV where it comes nearest. In that state, with one unpaired electron and 89% of the atoms' spin on two O, one O atom nearby moves 1.7 Å, and then has 1 O at 1.33 Å, while 2 other O atoms move 1.1 to 1.3 Å.", "At a charge of 0, −1, −2, −3 and −4 at least one starting structure didn't settle, or rearranged the whole cell, and is left out. It didn't settle on every site, so a lower one may have been missed. At a charge of −2 or above, the vacancy's holes can bond the anions around it in many ways. So further starting structures brought those anions together, or moved one towards the empty site. The most promising new structures, if any, were also relaxed in r²SCAN, and count where it finds them clearly lower. A still lower one isn't ruled out.", "These further numbers aren't settled. States at a charge of −2 and −4 aren't counted, since the whole cell rearranged. If they are counted, then by r²SCAN's own states, at +2, +1, 0, −1, −2 and −4, (+1/−4) lies 1.10 eV above the valence-band top, and the uncounted state at a charge of −2 misses being stable by 0.31 eV. A rearranged cell's energy may include the 3.22 eV that the perfect supercell gains too. The formation energy in mid-gap is then −1.40 eV, under the conditions of growth that favour the defect most."], "on_the_method": {"known_error": "This sort of defect wasn't checked systematically, but donors' levels deeper than 0.1 eV were 0.4 eV from measured ones on average, and anion vacancies' 0.6 eV; formation energies were 0.5 eV off for Schottky and Frenkel pairs, nearly all in halides, and a like calculation of neutral oxygen vacancies was 0.8 eV off."}}, "run_times": {"this_property": ["Our DFT code, r²SCAN single point (17 atoms, 49 k-points): 11 s on 4 vCPUs (AMD EPYC).", "Our DFT code, HSE06 single point with band energies (17 atoms, 49 k-points, bands at 2 k-points): 64 s on 16 vCPUs (AMD EPYC).", "Our DFT code, r²SCAN single point with band energies (17 atoms, 81 k-points, bands at 4 k-points): 14 s on 4 vCPUs (AMD EPYC).", "Our DFT code, r²SCAN DFPT Γ-point phonons, permittivity and Born charges with their ground state (17 atoms, 81 k-points, 400-point k-mesh for the field's response in a reduced basis): 12 min on 16 vCPUs (AMD EPYC).", "pydefect, finite-size charge corrections, 34 runs: 3 to 6 s each on 4 vCPUs, summing to 2.4 min.", "Its runs, timed or not, include those on the perfect crystal, and any on an element, but not those behind its hull of competing phases."]}}